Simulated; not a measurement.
{"formula": "Li3PaTe4", "space_group": "P2/c", "property": "relaxed structure and formation energy", "method": {"name": "r²SCAN+rVV10", "program": "dft", "known_error": "On compounds of Pa to Cm in our tests, with or without rVV10, it missed over 50 measured formation enthalpies by 0.07 to 0.08 eV per atom and 147 volumes by 2.2% on average. Its competing phases and elements may have used any of our builds. Put on one zero, their energies agreed within 0.13 meV per atom in nine of ten, but about one magnetic run in fifty ended in another state."}, "notes": ["A learned potential took the relaxation's first steps, and DFT finished it. No distortion of lower symmetry was looked for, except any that an order of spins or orbitals brings, so the crystal may be unstable against one.", "The values with spin–orbit coupling rest on a further run, with no atom moved. All the others leave it out. With Pa to Cm we haven't tested the coupling's effect on the formation energy against measurement, and it can differ much between functionals and between programs.", "The hull is built from a list of measured and predicted phases of these elements, in the same method. Most of those were relaxed by a learned potential and then loosely by DFT, which in a few left the potential's cell as it was.", "In our tests the cohesive energies of Th to Cm missed by up to 1 eV per atom.", "A label such as Li1 counts that element's sites, in the structure's order.", "The formation energy is relative to bcc Li, tetragonal Pa and trigonal Te.", "Our list of phases has no other structure of this formula, so none was compared.", "Few compounds of Pa have been made, so a missing competing phase is likelier than usual.", "Protactinium has no stable isotope, so this crystal is radioactive.", "Without spin–orbit coupling, a narrow gap in r²SCAN+rVV10 of a compound of Sb, Te, Hg or Tl can be too wide as well as too narrow.", "With spin–orbit coupling a gap in r²SCAN+rVV10 is usually too narrow, so it needn't be nearer the real one than the gap without."], "values": {"formation_energy_eV_per_atom": -1.072, "energy_above_hull_meV_per_atom": 20, "cohesive_energy_eV_per_atom": 3.79, "band_gap_eV": 1.02, "gap_is_direct": true, "least_direct_gap_eV": 1.02, "density_g_per_cm3": 5.79, "volume_Å3_per_atom": 27.34, "magnetic_order": "none", "formation_energy_with_spin_orbit_eV_per_atom": -1.081, "band_gap_with_spin_orbit_eV": 0.84, "least_direct_gap_with_spin_orbit_eV": 0.86, "dimensions_of_bonding": 3, "is_polar": false, "nearest_neighbours_Å": {"Pa–Te": 2.91, "Li–Te": 2.93}, "neighbours": {"Li1": "6 Te (2 at 2.93, 2 at 2.96 and 2 at 3.13 Å) [LiTe₆ octahedron, angles 86 to 93°]", "Li2": "6 Te (2 at 2.94 and 4 at 3.05 Å) [LiTe₆ octahedron]", "Li3": "6 Te (2 at 2.96, 2 at 3.08 and 2 at 3.10 Å) [LiTe₆ octahedron, angles 85 to 93°]", "Pa": "6 Te (2 at 2.91, 2 at 3.01 and 2 at 3.07 Å) [PaTe₆ octahedron, angles 85 to 94°]", "Te1": "1 Pa at 2.91 Å and 5 Li at 2.93 to 3.08 Å", "Te2": "2 Pa at 3.01 and 3.07 Å and 4 Li (2 at 3.05, 1 at 3.10 and 1 at 3.13 Å)"}, "lowest_mixture_of_other_formulas": [{"formula": "LiPaTe3", "space_group": "Cmcm", "share_of_atoms": 0.625, "formation_energy_eV_per_atom": -1.04, "structure_is_from": "Alexandria"}, {"formula": "Li2Te", "space_group": "Fm-3m", "share_of_atoms": 0.375, "formation_energy_eV_per_atom": -1.178, "structure_is_from": "the Materials Project"}], "energy_above_that_mixture_meV_per_atom": 20}, "structure": {"cell": {"a": 7.339, "b": 8.55, "c": 7.415, "beta": 109.92}, "sites": [["Li", "2e", 0, 0.1155, 0.25], ["Li", "2e", 0, 0.6366, 0.25], ["Li", "2f", 0.5, 0.8842, 0.25], ["Pa", "2f", 0.5, 0.3547, 0.25], ["Te", "4g", 0.2432, 0.1231, 0.0025], ["Te", "4g", 0.2548, 0.3829, 0.501]], "relaxed_in": "r²SCAN+rVV10", "before_relaxation": {"source": "a calculated one from the Alexandria database", "space_group": "P2/c", "cell": {"a": 7.374, "b": 8.592, "c": 7.455, "beta": 110.05}, "sites": [["Li", "2e", 0, 0.1163, 0.25], ["Li", "2e", 0, 0.6344, 0.25], ["Li", "2f", 0.5, 0.8849, 0.25], ["Pa", "2f", 0.5, 0.3544, 0.25], ["Te", "4g", 0.2426, 0.123, 0.002], ["Te", "4g", 0.2554, 0.383, 0.501]]}}, "notes_on_the_results": {"notes": ["Through its 6 Te, Li1 shares edges with 10 Li and 2 Pa, and corners with 2 Li (Li–Te–Li 177°) and 4 Pa. Through its 6 Te, Li2 shares edges with 8 Li and 4 Pa, and corners with 4 Li (Li–Te–Li 178°) and 2 Pa. Through its 6 Te, Li3 shares edges with 8 Li and 4 Pa, and corners with 6 Li (Li–Te–Li 177 to 178°). Through its 6 Te, Pa shares edges with 10 Li and 2 Pa, and corners with 6 Li.", "The relaxed crystal is itself among the listed phases, one from Alexandria.", "No moments survive from a start with parallel spins.", "The band gap is direct, at a point near k = (0, 0.08, 0). The valence bands are as high at a point near k = (0.44, 0, −0.48), to within 0.01 eV. The conduction bands are as low at a point near k = (0.28, 0, −0.21), to within 0.01 eV. Here k is in the reciprocal axes of the conventional cell."]}, "run_times": {"relaxation_and_ground_state": ["The learned potential PET-MAD, first guess at the structure, which DFT may not use (16 atoms): 10 s on 4 vCPUs (AMD EPYC).", "r²SCAN+rVV10 single point, 2 runs (16 atoms): 14 s (90 k-points) and 16 s (24 k-points, spin-polarised) on 16 vCPUs (Intel Xeon).", "r²SCAN+rVV10 single point (16 atoms, 16 k-points): 20 s on 4 vCPUs (Intel Xeon).", "r²SCAN+rVV10 relaxation (16 atoms, 48 k-points, 6 steps): 27 s on 16 vCPUs (Intel Xeon).", "r²SCAN+rVV10 single point with band energies, 3 runs (16 atoms, 3×3×3 k-mesh): from 10 s (bands at 35 k-points) to 16 s (bands at 72 k-points) on 16 vCPUs (Intel Xeon), summing to 38 s.", "r²SCAN+rVV10+SOC single point with band energies, 2 runs (16 atoms, 16 k-points): 15 s (bands at 15 k-points) and 36 s (with a search for the band edges over many further k-points) on 16 vCPUs (Intel Xeon).", "Together these used 41 vCPU-minutes."]}}